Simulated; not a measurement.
{"formula": "Au2GaBi", "space_group": "R-3m", "property": "optical response and colour of a metal", "method": {"name": "r²SCAN", "program": "dft", "known_error": "In our tests on 21 metals, its reflectance near 633 nm missed the measured one by 4 percentage points in the median, but by 19 to 28 in copper, TiN and AuAl₂, and in an earlier test by 38 in VN."}, "notes": ["The spectrum is that of independent particles, without local fields or spin–orbit coupling. The free electrons' damping isn't calculated, but taken as 0.1 eV. The transitions between bands are smeared by 0.1 eV, and their lifetimes, which would smooth peaks and dips, are left out.", "A reflectance is a flat surface's at normal incidence, and the colour is that of its mirror reflection in daylight. They and ε are means over polarisations. The film is free-standing and has that mean ε, and the sunlight is AM1.5G. The sphere is far smaller than the wavelength, and a value for a range is a mean over photon energy. The dip is the lowest clear local minimum from 390 to 750 nm, and its place is only rough.", "r²SCAN puts the filled d bands of Au too high, so any transitions from them begin too low, in a true metal by some tenths of an eV.", "The lowest plasmon is taken as the first energy at which ε₁ rises through zero with an ε₂ under 2, or under 5 if that zero is sharp. The strongest peak of energy loss can lie far higher. Over 8 eV ε₁ often grazes zero, so the plasmon can be many eV wide, and another zero could have counted. Its energy hasn't been tested against measurement."], "values": {"unscreened_plasma_energy_of_free_electrons_eV": 7.96, "least_unscreened_plasma_energy_over_polarisations_eV": 7.74, "polarisation_of_plasmon_and_onset": "none, as they are those of the mean ε", "lowest_plasmon_eV": 10.42, "interband_onset_eV": null, "reflectance_percent": {"450 nm": 72, "550 nm": 72, "633 nm": 79, "650 nm": 79}, "permittivity_at_633_nm": {"ε1": -23, "ε2": 19}, "dip_in_reflectance": {"wavelength_nm": 420, "reflectance_percent": 70}, "interband_ε2": {"0.5 eV": 58, "0.75 eV": 63, "1 eV": 60, "1.25 eV": 48, "1.5 eV": 30, "2 eV": 17, "3 eV": 12, "5 eV": 4.0}, "plasmonic_quality_−ε1/ε2_at_633_nm": 1.2, "colour_CIELAB": {"L*": 89, "a*": 2, "b*": 2, "C*": 3}, "sunlight_absorbed_by_an_opaque_piece_percent": 21, "daylight_through_a_10_nm_film_percent": 19, "width_of_hyperbolic_range_eV": 0.0, "absorption_of_a_small_sphere_in_water_um2_per_um3": {"400 to 700 nm": 11, "700 to 1350 nm": 2.0}, "mean_interband_ε2_from_800_to_2500_nm": 53}, "structure": {"cell": {"a": 4.174, "c": 17.282}, "sites": [["Au", "6c", 0, 0, 0.2718], ["Ga", "3a", 0, 0, 0], ["Bi", "3b", 0, 0, 0.5]], "relaxed_in": "r²SCAN", "starting_structure": "a calculated one from the Alexandria database"}, "ground_state": {"method": "r²SCAN", "program": "dft", "energy_above_hull_meV_per_atom": 58, "magnetic_order": "none"}, "notes_on_the_results": {"notes": ["The free electrons' plasma energy is 7.96 eV (7.7 across c and 8.4 along c). With the transitions between bands, the lowest plasmon lies at 10.42 eV, where the mean ε₁ rises through zero and ε₂, with the free electrons' part, is 1.3.", "Up to 8 eV, the mean ε₂ of the transitions between bands has a local peak of 64 at 0.8 eV. It is already over 1 at 0.3 eV, the lowest energy that is looked at, so no onset is given. A clear window, in which it stays under 1 just above the plasmon, is looked for only where the plasmon lies under 5 eV.", "At 633 nm, depending on the polarisation, it reflects 78% across c and 80% along c, a contrast of 2 points.", "The absorption of a small sphere of it in water has no strong, clear peak between 0.5 and 5 eV, but rises to 134 μm² per μm³ by 5 eV. The sphere's plasmon needs ε₁ near −3.5 and a small ε₂."]}, "run_times": {"this_property": ["r²SCAN single point with independent-particle optics (4 atoms, 864 k-points, 60 bands, k·p interpolation between the k-points): 35 s on 4 vCPUs (Intel Xeon)."]}}